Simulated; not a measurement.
{"material": "amorphous SiO₂/largely crystalline HfO₂ with an oxide layer of 50% Be and 50% In", "family": "dipole layers between amorphous silica and largely crystalline hafnia", "design": {"dopant": "Be", "codopant": "In", "share": 50}, "added_cations_1e14_per_cm2": {"Be": 3.63, "In": 3.63}, "method": "Learned potentials made this structure. NEP89 quenched the two films, and PET-MAD relaxed them, and then, with every mass set to 25 u, melted the middle of the stack at 5000 K, held it at 3200 K for 4.5 ps, cooled it to 1400 K in 9 ps and then to 100 K, and relaxed it. r²SCAN at 500 eV (PAW, Γ point, dipole correction) then relaxed it for up to 12 steps, towards 0.12 eV/Å. Atoms tagged 0 stayed where the potentials put them, and those tagged 2 moved as one body. The undoped stacks' and crystalline oxides' values were calculated beforehand in the DFT code, with the same PAW files. A threshold shift is the vacuum step of a blank, which is the same stack with a layer of HfO₂, less this stack's.", "check_against_measurements": "This method missed its check: for six elements, differences between mean shifts were 0.32 V off, where 0.25 was allowed and predicting no change gives 0.44. That supports a large change's direction, and not its size. The other quantities are unchecked. No measured shift was compared for Be. No measured shift was compared for In.", "limits": "There is no silicon channel, gate metal or fixed charge, and the layer was put at the interface by hand. The potentials have no explicit long-range electrostatics. PET-MAD's energies favour large dipoles more than r²SCAN's do, so it probably exaggerates differences between layers. The slab's free faces can set its gap. The melt's height is fixed by an assumed volume for each oxide, which the added thickness mostly repeats.", "note": "This is one small glass. Its step scatters from glass to glass by 0.6 to 1.2 V, depending on the layer, so only the mean of many is a prediction. A state's shares are as the DFT code divides it among the atoms, and another division would give other shares.", "zero_of_the_shifts": "The blank only adds HfO₂ to HfO₂, which should shift nothing, yet its vacuum step lies 0.26 ± 0.05 V from that of the stack with no layer, for an unknown cause. So the zero of these shifts is unsure by about that much, and those from the blank were mostly more negative than the measured ones. This layer's mean shift is negative from the blank and positive from the stack with no layer, so the calculation doesn't show which way it moves a threshold.", "threshold_shift_of_all_cells_V": {"mean": -0.078, "standard_error": 0.077, "cells": 125, "mean_from_the_stack_with_no_layer": 0.182}, "r2SCAN": {"vacuum_step_hafnia_less_silica_eV": -1.588, "slab_gap_eV": 3.494, "highest_filled_state_shares": {"O": 0.95, "Si": 0.03, "Hf": 0.0, "In": 0.0, "Be": 0.02}, "lowest_empty_state_shares": {"O": 0.55, "Si": 0.03, "Hf": 0.07, "In": 0.35, "Be": 0.0}, "threshold_shift_V": -0.189, "largest_force_left_eV_per_angstrom": 0.072, "dopants": {"Be": {"effective_coordination_number": 3.13, "oxygen_bond_angstrom": 1.576, "share_of_its_oxygens_on_Si": 0.92, "share_of_its_oxygens_on_Hf": 0.31}, "In": {"effective_coordination_number": 4.46, "oxygen_bond_angstrom": 2.105, "share_of_its_oxygens_on_Si": 0.53, "share_of_its_oxygens_on_Hf": 0.6}}, "Si_O_Si_bridges": 36, "oxygens_on_one_Si": 25, "O_O_bonds": 0}, "structure_from_the_learned_potentials": {"cell_angstrom": [10.5, 10.5, 29.0], "elements": "O O Si O Si Si Si O O O O Si O O O O O O O Si O Si O Si O Si Si O O Si O Si O O O O O Si O O Si O Si Si O O Si O O O O Si Si O O O Si O Si O O O O O O O O Si O Si Si O O O O O Hf O O Hf Hf Hf O O Hf O O O O O Hf O O Hf Hf Hf Hf O O O O O Hf O Hf O O O Hf O O O O O O O Hf Hf Hf Hf Hf O Hf Hf O O O O O O Hf O O Hf O O O Hf O O Hf O O O In In Be Be Be O In O O In O Be O O O O O O", "tags": "101011100100100101101010100100100100001110111010000001001110011101100010112121111111211222211212121111211221211222221111112121111111211112211111111111111111111111", "positions_angstrom": [[3.834, 1.462, 10.184], [4.858, 1.587, 7.786], [4.784, 6.581, 9.642], [4.294, 5.002, 6.865], [0.681, 5.639, 13.764], [5.159, 2.39, 14.037], [5.02, 0.87, 11.165], [9.667, 4.363, 6.269], [8.791, 8.791, 8.412], [2.241, 5.28, 13.557], [9.619, 6.216, 7.932], [8.195, 3.984, 6.89], [3.619, 5.772, 10.447], [8.882, 0.385, 5.318], [7.023, 5.058, 6.534], [9.718, 4.818, 10.53], [2.601, 3.229, 6.053], [3.472, 0.763, 16.376], [8.494, 2.619, 10.999], [2.325, 1.642, 6.154], [1.489, 8.785, 12.9], [7.65, 1.052, 6.164], [2.689, 7.953, 15.119], [9.894, 7.629, 8.669], [4.647, 9.853, 11.424], [5.708, 5.776, 7.122], [1.197, 8.036, 6.393], [10.252, 4.385, 14.165], [0.794, 8.129, 7.99], [0.125, 5.529, 6.839], [6.508, 0.972, 10.5], [8.999, 10.402, 8.418], [2.305, 1.253, 7.757], [7.806, 9.494, 14.994], [0.942, 1.291, 5.411], [7.701, 0.554, 7.716], [5.988, 5.991, 8.709], [3.509, 1.893, 8.664], [6.668, 8.778, 12.759], [7.85, 5.971, 12.701], [2.868, 8.782, 13.676], [0.524, 9.231, 5.54], [7.921, 9.548, 13.314], [4.214, 1.45, 17.623], [2.041, 6.523, 17.107], [8.339, 3.732, 8.487], [1.368, 7.774, 16.147], [3.242, 3.494, 8.673], [4.696, 9.592, 7.23], [5.389, 7.23, 6.46], [7.774, 2.646, 6.111], [4.857, 0.524, 6.528], [4.173, 8.086, 7.137], [7.039, 4.684, 10.588], [3.883, 7.493, 8.631], [3.593, 0.827, 5.545], [8.446, 3.987, 10.103], [0.448, 6.717, 14.992], [6.608, 5.722, 11.729], [1.544, 5.079, 7.499], [6.196, 0.616, 5.63], [8.201, 0.442, 12.518], [5.138, 1.849, 12.507], [10.062, 7.47, 10.259], [0.556, 6.672, 5.772], [9.059, 0.341, 9.97], [0.209, 6.487, 12.451], [10.387, 0.167, 5.898], [2.803, 8.039, 6.277], [2.924, 4.26, 7.268], [8.043, 1.075, 11.009], [10.269, 0.291, 7.508], [10.013, 9.741, 18.491], [7.297, 4.338, 17.431], [6.092, 4.513, 21.858], [8.421, 2.969, 15.441], [1.817, 6.26, 22.835], [5.034, 6.244, 20.418], [1.781, 3.265, 16.927], [1.461, 6.16, 19.141], [3.951, 7.927, 17.188], [6.812, 2.477, 16.535], [0.666, 1.093, 19.431], [8.49, 7.983, 20.869], [9.502, 1.011, 22.613], [5.737, 7.025, 10.988], [7.573, 9.735, 19.173], [6.091, 1.013, 21.866], [8.288, 2.761, 22.96], [3.147, 8.011, 22.797], [6.98, 6.266, 21.24], [10.462, 8.546, 16.322], [9.959, 6.18, 18.254], [1.818, 9.757, 22.839], [4.11, 8.008, 20.954], [6.981, 2.762, 21.241], [1.501, 2.866, 19.014], [8.286, 6.255, 22.956], [0.414, 1.248, 14.858], [0.468, 4.44, 19.681], [8.065, 8.014, 17.139], [2.116, 9.033, 17.211], [9.504, 4.511, 22.6], [5.078, 9.24, 16.061], [6.78, 9.685, 17.171], [3.143, 1.009, 22.786], [0.066, 2.753, 21.897], [7.567, 6.245, 19.177], [6.981, 9.763, 21.244], [8.468, 4.571, 20.875], [2.531, 6.221, 20.965], [8.286, 9.757, 22.966], [0.065, 6.259, 21.9], [0.065, 9.757, 21.908], [6.09, 8.013, 21.867], [0.778, 4.506, 23.673], [4.055, 4.514, 20.929], [4.094, 1.038, 20.974], [6.746, 6.292, 17.262], [8.898, 4.443, 18.898], [3.689, 5.935, 12.391], [4.768, 2.956, 17.238], [9.503, 8.011, 22.609], [9.144, 7.979, 18.943], [3.145, 4.513, 22.785], [3.199, 7.951, 19.113], [5.752, 7.992, 18.059], [2.532, 9.838, 20.911], [9.933, 2.823, 18.001], [7.742, 2.674, 19.353], [9.005, 7.832, 15.244], [5.012, 9.785, 20.461], [0.777, 1.011, 23.682], [9.059, 1.013, 18.885], [8.03, 0.9, 17.096], [4.766, 6.054, 16.649], [2.541, 2.784, 20.932], [1.816, 2.758, 22.833], [0.776, 8.006, 23.68], [8.533, 0.886, 20.884], [1.505, 9.666, 19.066], [2.999, 4.592, 18.97], [3.223, 1.272, 18.909], [5.036, 2.778, 20.411], [8.021, 4.543, 14.174], [10.406, 2.911, 15.855], [0.154, 8.113, 12.575], [5.327, 8.685, 12.09], [4.525, 10.499, 15.335], [6.178, 3.518, 14.637], [2.335, 1.411, 14.707], [9.306, 8.593, 13.282], [5.393, 5.095, 12.646], [3.43, 4.499, 16.808], [5.652, 0.774, 17.863], [10.08, 6.167, 11.022], [7.821, 6.195, 15.498], [4.016, 7.852, 12.913], [3.668, 2.926, 14.414], [5.654, 1.173, 15.07], [3.492, 10.231, 14.067], [0.63, 7.94, 19.687]]}, "structure_after_r2SCAN": {"cell_angstrom": [10.5, 10.5, 29.0], "elements": "O O Si O Si Si Si O O O O Si O O O O O O O Si O Si O Si O Si Si O O Si O Si O O O O O Si O O Si O Si Si O O Si O O O O Si Si O O O Si O Si O O O O O O O O Si O Si Si O O O O O Hf O O Hf Hf Hf O O Hf O O O O O Hf O O Hf Hf Hf Hf O O O O O Hf O Hf O O O Hf O O O O O O O Hf Hf Hf Hf Hf O Hf Hf O O O O O O Hf O O Hf O O O Hf O O Hf O O O In In Be Be Be O In O O In O Be O O O O O O", "tags": "101011100100100101101010100100100100001110111010000001001110011101100010112121111111211222211212121111211221211222221111112121111111211112211111111111111111111111", "positions_angstrom": [[3.798, 1.418, 10.163], [4.858, 1.587, 7.786], [4.785, 6.578, 9.624], [4.294, 5.002, 6.865], [0.684, 5.443, 13.612], [5.15, 2.269, 13.924], [5.01, 0.786, 11.07], [9.667, 4.363, 6.269], [8.791, 8.791, 8.412], [2.263, 5.084, 13.545], [9.619, 6.216, 7.932], [8.195, 3.984, 6.89], [3.667, 5.707, 10.42], [8.882, 0.385, 5.318], [7.023, 5.058, 6.534], [9.746, 4.732, 10.462], [2.601, 3.229, 6.053], [3.475, 0.563, 16.142], [8.39, 2.627, 11.035], [2.325, 1.642, 6.154], [1.454, 8.726, 12.553], [7.65, 1.052, 6.164], [2.565, 7.834, 14.813], [9.894, 7.629, 8.669], [4.663, 9.759, 11.275], [5.708, 5.776, 7.122], [1.197, 8.036, 6.393], [10.229, 4.183, 13.926], [0.794, 8.129, 7.99], [0.125, 5.529, 6.839], [6.5, 0.92, 10.415], [8.999, 10.402, 8.418], [2.305, 1.253, 7.757], [7.824, 9.329, 14.826], [0.942, 1.291, 5.411], [7.701, 0.554, 7.716], [5.988, 5.991, 8.709], [3.509, 1.893, 8.664], [6.656, 8.694, 12.641], [7.931, 5.97, 12.629], [2.784, 8.697, 13.4], [0.524, 9.231, 5.54], [7.935, 9.444, 13.163], [4.232, 1.236, 17.386], [2.029, 6.35, 16.819], [8.339, 3.732, 8.487], [1.314, 7.608, 15.909], [3.242, 3.494, 8.673], [4.696, 9.592, 7.23], [5.389, 7.23, 6.46], [7.774, 2.646, 6.111], [4.857, 0.524, 6.528], [4.173, 8.086, 7.137], [7.043, 4.724, 10.562], [3.883, 7.493, 8.631], [3.593, 0.827, 5.545], [8.419, 3.967, 10.093], [0.382, 6.502, 14.82], [6.647, 5.794, 11.69], [1.544, 5.079, 7.499], [6.196, 0.616, 5.63], [8.174, 0.386, 12.451], [5.097, 1.789, 12.388], [10.08, 7.45, 10.278], [0.556, 6.672, 5.772], [9.079, 0.379, 9.953], [0.338, 6.335, 12.296], [10.387, 0.167, 5.898], [2.803, 8.039, 6.277], [2.924, 4.26, 7.268], [8.012, 1.061, 10.973], [10.269, 0.291, 7.508], [10.016, 9.534, 18.256], [7.315, 4.15, 17.177], [6.09, 4.282, 21.562], [8.365, 2.711, 15.162], [1.815, 6.028, 22.539], [5.036, 6.01, 20.12], [1.756, 3.011, 16.62], [1.478, 5.936, 18.842], [3.929, 7.713, 16.9], [6.828, 2.288, 16.402], [0.667, 0.896, 19.159], [8.497, 7.753, 20.575], [9.5, 0.78, 22.317], [5.772, 7.068, 10.917], [7.571, 9.497, 18.893], [6.089, 0.782, 21.569], [8.286, 2.53, 22.663], [3.145, 7.78, 22.5], [6.978, 6.034, 20.944], [10.387, 8.336, 16.113], [9.958, 5.952, 17.965], [1.816, 9.526, 22.542], [4.112, 7.774, 20.665], [6.979, 2.531, 20.944], [1.512, 2.658, 18.712], [8.284, 6.024, 22.659], [0.396, 1.006, 14.578], [0.473, 4.215, 19.399], [8.03, 7.785, 16.871], [2.083, 8.847, 16.949], [9.502, 4.28, 22.304], [5.056, 9.043, 15.78], [6.776, 9.474, 16.872], [3.141, 0.778, 22.49], [0.064, 2.522, 21.6], [7.564, 6.029, 18.903], [6.979, 9.532, 20.947], [8.462, 4.323, 20.578], [2.537, 5.99, 20.67], [8.284, 9.526, 22.67], [0.063, 6.027, 21.603], [0.063, 9.526, 21.612], [6.088, 7.782, 21.571], [0.776, 4.275, 23.376], [4.046, 4.28, 20.628], [4.099, 0.804, 20.692], [6.702, 6.082, 17.002], [8.916, 4.245, 18.613], [3.672, 5.824, 12.363], [4.772, 2.747, 17.022], [9.501, 7.78, 22.312], [9.148, 7.766, 18.641], [3.143, 4.282, 22.488], [3.193, 7.729, 18.827], [5.717, 7.779, 17.779], [2.534, 9.606, 20.633], [9.921, 2.61, 17.715], [7.695, 2.443, 19.024], [8.975, 7.603, 14.975], [5.012, 9.552, 20.172], [0.775, 0.78, 23.386], [9.065, 0.796, 18.611], [8.043, 0.68, 16.84], [4.726, 5.846, 16.347], [2.541, 2.566, 20.64], [1.814, 2.527, 22.537], [0.774, 7.774, 23.384], [8.517, 0.683, 20.596], [1.493, 9.454, 18.808], [2.995, 4.361, 18.638], [3.23, 1.037, 18.654], [5.037, 2.546, 20.122], [7.991, 4.342, 13.953], [10.338, 2.655, 15.574], [0.129, 8.008, 12.212], [5.345, 8.57, 11.914], [4.511, 10.32, 15.087], [6.132, 3.417, 14.512], [2.312, 1.26, 14.543], [9.304, 8.477, 13.049], [5.45, 5.168, 12.631], [3.425, 4.224, 16.365], [5.668, 0.557, 17.623], [10.139, 6.062, 10.933], [7.792, 5.972, 15.28], [3.97, 7.752, 12.713], [3.655, 2.818, 14.335], [5.65, 1.01, 14.873], [3.454, 10.116, 13.823], [0.628, 7.706, 19.393]]}, "run_times": ["melt and quench of 2 cells with the learned potential PET-MAD, 64 runs (162 atoms): 2,107 to 5,176 s each on 4 vCPUs (AMD EPYC, Intel Xeon).", "r²SCAN relaxation, 128 runs (162 atoms): 114 to 849 s each on 16 vCPUs (AMD EPYC, Intel Xeon).", "HSE06 single point, 4 runs (162 atoms): 663 to 802 s each on 16 vCPUs (Intel Xeon)."]}